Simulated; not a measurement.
{"formula": "Na2CdHfO4", "space_group": "P2/m", "property": "relaxed structure and formation energy", "method": {"name": "r²SCAN", "program": "dft", "known_error": "On oxides and halides in our tests, it missed measured formation enthalpies by 0.07 eV per atom and volumes by 1% on average. Its competing phases and elements may have used any of our builds. Put on one zero, their energies agreed within 0.13 meV per atom in nine of ten, but about one magnetic run in fifty ended in another state."}, "notes": ["A learned potential took the relaxation's first steps, and DFT finished it. No distortion of lower symmetry was looked for, except any that an order of spins or orbitals brings, so the crystal may be unstable against one.", "The values with spin–orbit coupling rest on a further run, with no atom moved. All the others leave it out.", "The hull is built from a list of measured and predicted phases of these elements, in the same method. Most of those were relaxed by a learned potential and then loosely by DFT, which in a few left the potential's cell as it was.", "In our tests the cohesive energies of 22 transition metals missed by 0.4 eV per atom on average, and a compound carries its elements' errors in proportion.", "A label such as Na1 counts that element's sites, in the structure's order.", "The formation energy is relative to bcc Na, hcp Cd, hcp Hf and O₂ molecules.", "Our list of phases has no other structure of this formula, so none was compared.", "The gap in r²SCAN is typically 20 to 30% too narrow, by our tests."], "values": {"formation_energy_eV_per_atom": -2.399, "energy_above_hull_meV_per_atom": 52, "cohesive_energy_eV_per_atom": 5.02, "band_gap_eV": 2.93, "gap_is_direct": false, "least_direct_gap_eV": 3.35, "density_g_per_cm3": 6.59, "volume_Å3_per_atom": 12.62, "magnetic_order": "none", "formation_energy_with_spin_orbit_eV_per_atom": -2.396, "band_gap_with_spin_orbit_eV": 2.93, "least_direct_gap_with_spin_orbit_eV": 3.34, "dimensions_of_bonding": 3, "is_polar": false, "nearest_neighbours_Å": {"Hf–O": 2.09, "Cd–O": 2.28, "Na–O": 2.36}, "neighbours": {"Na1": "6 O (4 at 2.49 and 2 at 2.65 Å) [NaO₆ octahedron, angles 81 to 99°]", "Na2": "6 O (2 at 2.36 and 4 at 2.37 Å) [NaO₆ octahedron, angles 78 to 102°]", "Cd": "6 O (4 at 2.28 and 2 at 2.41 Å) [CdO₆ octahedron, angles 79 to 101°]", "Hf": "6 O (2 at 2.09 and 4 at 2.14 Å) [HfO₆ octahedron, angles 82 to 98°]", "O1": "1 Hf at 2.09 Å, 2 Cd at 2.28 Å and 3 Na (2 at 2.37 and 1 at 2.65 Å)", "O2": "2 Hf at 2.14 Å (98° apart), 3 Na (1 at 2.36 and 2 at 2.49 Å) and 1 Cd at 2.41 Å"}, "shortest_distances_of_other_pairs_Å": {"Na–Na": 3.22, "Cd–Cd": 3.22, "Hf–Hf": 3.22, "Cd–Hf": 3.3, "Na–Cd": 3.3, "Na–Hf": 3.3}, "lowest_mixture_of_other_formulas": [{"formula": "Na2HfO3", "space_group": "C2/c", "share_of_atoms": 0.75, "formation_energy_eV_per_atom": -2.848, "structure_is_by_analogy": true}, {"formula": "CdO", "space_group": "Fm-3m", "share_of_atoms": 0.25, "formation_energy_eV_per_atom": -1.257, "structure_is_from": "the Materials Project"}], "energy_above_that_mixture_meV_per_atom": 52}, "structure": {"cell": {"a": 5.754, "b": 3.225, "c": 5.801, "beta": 110.26}, "sites": [["Na", "1a", 0, 0, 0], ["Na", "1e", 0.5, 0.5, 0], ["Cd", "1f", 0, 0.5, 0.5], ["Hf", "1g", 0.5, 0, 0.5], ["O", "2m", 0.2704, 0, 0.7105], ["O", "2n", 0.2911, 0.5, 0.2847]], "relaxed_in": "r²SCAN", "before_relaxation": {"source": "a calculated one from the Alexandria database", "space_group": "P2/m", "cell": {"a": 5.838, "b": 3.248, "c": 5.903, "beta": 110.59}, "sites": [["Na", "1a", 0, 0, 0], ["Na", "1e", 0.5, 0.5, 0], ["Cd", "1f", 0, 0.5, 0.5], ["Hf", "1g", 0.5, 0, 0.5], ["O", "2m", 0.2732, 0, 0.708], ["O", "2n", 0.2939, 0.5, 0.286]]}}, "notes_on_the_results": {"notes": ["Through its 6 O, Na1 shares edges with 6 Na, 4 Cd and 2 Hf, and corners with 6 Hf. Through its 6 O, Na2 shares edges with 6 Na, 2 Cd and 4 Hf, and corners with 6 Cd. Through its 6 O, Cd shares edges with 6 Na, 2 Cd and 4 Hf, and corners with 6 Na. Through its 6 O, Hf shares edges with 6 Na, 4 Cd and 2 Hf, and corners with 6 Na.", "No moments survive from a start with parallel spins.", "The band gap is indirect, from the zone-boundary point k = (0.5, 0, 0) to Γ. The least direct gap lies at Γ. Here k is in the reciprocal axes of the conventional cell."]}, "run_times": {"relaxation_and_ground_state": ["The learned potential PET-MAD, first guess at the structure, which DFT may not use (8 atoms): 12 s on 4 vCPUs (Intel Xeon).", "r²SCAN single point, 3 runs (8 atoms): from 5 s (54 k-points) to 14 s (384 k-points) on 4 vCPUs (Intel Xeon), summing to 33 s.", "r²SCAN relaxation (8 atoms, 96 k-points, 5 steps): 19 s on 4 vCPUs (Intel Xeon).", "r²SCAN single point with band energies, 3 runs (8 atoms, 96 k-points): from 7 s (bands at 11 k-points) to 19 s (bands at 181 k-points) on 4 vCPUs (Intel Xeon), summing to 37 s.", "r²SCAN+SOC single point with band energies (8 atoms, 54 k-points, bands at 13 k-points): 18 s on 4 vCPUs (Intel Xeon).", "Together these used 7.9 vCPU-minutes."]}}